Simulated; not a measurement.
{"formula": "Mg5Ag3", "space_group": "I4/mcm", "property": "relaxed structure and formation energy", "method": {"name": "r²SCAN", "program": "dft", "known_error": "On alloys and other crystals with few anions or none in our tests, it missed measured formation enthalpies by 0.05 eV per atom and volumes by 1.5% on average. Its competing phases and elements may have used any of our builds. Put on one zero, their energies agreed within 0.13 meV per atom in nine of ten, but about one magnetic run in fifty ended in another state."}, "notes": ["A learned potential took the relaxation's first steps, and DFT finished it. No distortion of lower symmetry was looked for, except any that an order of spins or orbitals brings, so the crystal may be unstable against one.", "The hull is built from a list of measured and predicted phases of these elements, in the same method. Most of those were relaxed by a learned potential and then loosely by DFT, which in a few left the potential's cell as it was.", "In our tests the cohesive energies of 22 transition metals missed by 0.4 eV per atom on average, and a compound carries its elements' errors in proportion.", "The states at the Fermi level are averaged over about 0.1 eV.", "A label such as Mg1 counts that element's sites, in the structure's order.", "The formation energy is relative to hcp Mg and fcc Ag."], "caution": "Some of these results are doubtful; see the notes after them.", "structure": {"cell": {"a": 10.718, "c": 5.389}, "sites": [["Mg", "4b", 0, 0.5, 0.25], ["Mg", "16k", 0.0776, 0.2222, 0], ["Ag", "4a", 0, 0, 0.25], ["Ag", "8h", 0.167, 0.667, 0]], "relaxed_in": "r²SCAN", "before_relaxation": {"source": "a calculated one from the Alexandria database", "space_group": "I4/mcm", "cell": {"a": 10.811, "c": 5.432}, "sites": [["Mg", "4b", 0, 0.5, 0.25], ["Mg", "16k", 0.0778, 0.2224, 0], ["Ag", "4a", 0, 0, 0.25], ["Ag", "8h", 0.1662, 0.6662, 0]]}}, "values": {"formation_energy_eV_per_atom": -0.155, "energy_above_hull_meV_per_atom": 18, "cohesive_energy_eV_per_atom": 2.3, "band_gap_eV": 0.0, "states_at_fermi_level_per_eV_per_atom": 0.17, "unenhanced_sommerfeld_coefficient_mJ_per_K2_per_mol_of_atoms": 0.41, "density_g_per_cm3": 4.78, "volume_Å3_per_atom": 19.34, "magnetic_order": "none", "dimensions_of_bonding": 3, "is_polar": false, "nearest_neighbours_Å": {"Ag–Ag": 2.69, "Mg–Mg": 2.69, "Mg–Ag": 2.8}, "neighbours": {"Mg1": "10 Mg (2 at 2.69 and 8 at 3.37 Å) and 4 Ag at 2.87 Å", "Mg2": "6 Ag at 2.80 to 3.10 Å and 5 Mg (1 at 3.03, 2 at 3.17 and 2 at 3.37 Å)", "Ag1": "2 Ag at 2.69 Å and 8 Mg at 2.86 Å", "Ag2": "10 Mg at 2.80 to 3.10 Å"}, "lowest_mixture_of_other_formulas": [{"formula": "Mg2Ag", "space_group": "Fd-3m", "share_of_atoms": 0.75, "formation_energy_eV_per_atom": -0.16, "structure_is_from": "Alexandria"}, {"formula": "MgAg", "space_group": "Pm-3m", "share_of_atoms": 0.25, "formation_energy_eV_per_atom": -0.211, "structure_is_from": "the Materials Project"}], "energy_above_that_mixture_meV_per_atom": 18}, "notes_on_the_results": {"notes": ["Learned potentials relaxed some other structures of this formula and put them higher, and DFT didn't calculate them, so one may still be lower.", "The relaxed crystal is itself among the listed phases, one from Alexandria.", "No lower state came from starting with parallel spins.", "Its electrons could fill whole bands, but these overlap the next by at least 1.87 eV."]}, "run_times": {"relaxation_and_ground_state": ["The learned potential PET-MAD, first guess at the structure, which DFT may not use (16 atoms): 19 s on 4 vCPUs (AMD EPYC).", "r²SCAN single point, 3 runs (16 atoms): from 13 s (160 k-points, light settings) to 23 s (320 k-points) on 4 vCPUs (AMD EPYC), summing to 53 s.", "r²SCAN single point, 2 runs (16 atoms, 160 k-points, spin-polarised, light settings): 8 s each on 16 vCPUs (AMD EPYC).", "r²SCAN relaxation (16 atoms, 160 k-points, 5 steps): 13 s on 16 vCPUs (AMD EPYC).", "r²SCAN single point with band energies (16 atoms, 160 k-points, bands at 82 k-points): 15 s on 16 vCPUs (AMD EPYC).", "Together these used 17 vCPU-minutes."]}}